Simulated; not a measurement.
{"formula": "TiO2", "space_group": "I4_1/amd", "property": "relaxed structure and ground state", "method": {"name": "r²SCAN+D4", "program": "dft", "in_general": "The crystal is relaxed with density functional theory in a plane-wave PAW code, using r²SCAN+D4, with spin. That is r²SCAN, a meta-GGA functional, with the D4 correction for dispersion forces. DFT starts from a learned potential's guess (PET-MAD or PET-OMat) where that lies near the starting structure, and from the starting structure too where the guess goes far. A few collinear magnetic orders are tried wherever a moment survives, and the relaxation keeps the starting symmetry unless such an order lowers it. All this is at 0 K, for perfectly ordered crystals, without zero-point energy, spin–orbit coupling or a Hubbard U. D4 adds an attraction between pairs of atoms, whose strength goes by their elements, their numbers of neighbours and their estimated charges, and a term for triples. For many elements the pairs' strength can change abruptly with the number of neighbours, which put steps of up to 40 meV per atom in the energies of their measured crystals as we scaled the cells. Such steps turned up with Be, Na, Mg, K, Ca, Cr, Mn, Fe, Co, Ni, Rb, Sr, Tc, Ru, Pd, In, Sn, Cs, Ba, Eu, Re, Os, Tl and Pb, though seldom with some of them. Smaller ones, of up to about 7 meV per atom, also turned up with some of the other elements, most often Mo and W."}, "values": {"volume_Å3_per_atom": 11.32, "density_g_per_cm3": 3.9, "formation_energy_eV_per_atom": -3.379, "band_gap_eV": 2.53, "least_direct_gap_eV": 2.88, "magnetic_order": "none"}, "structure": {"origin_choice": 2, "cell": {"a": 3.771, "c": 9.553}, "sites": [["Ti", "4a", 0, 0.75, 0.125], ["O", "8e", 0, 0.25, 0.0826]], "relaxed_in": "r²SCAN+D4", "starting_structure": "a measured one from the Crystallography Open Database", "before_relaxation": {"space_group": "I4_1/amd", "origin_choice": 2, "cell": {"a": 3.785, "c": 9.52}, "sites": [["Ti", "4a", 0, 0.75, 0.125], ["O", "8e", 0, 0.25, 0.0852]]}}, "measured": ["Measured at 298 K: a = 3.785 Å and c = 9.520 Å (Rezaee et al., CrystEngComm, 2011; COD 7206075). The relaxed volume is 0.4% smaller. In the measured cell, the relaxed fractional coordinates put every atom within 0.03 Å of its measured place."], "notes_on_the_results": {"notes": ["Relaxed TiO₂: space group I4_1/amd, 6 atoms in the primitive cell, 11.32 Å³ per atom, 3.90 g/cm³", "Neighbours: Ti has 6 O (4 at 1.93 and 2 at 1.98 Å) [TiO₆ octahedron, angles 78 to 102°]. O has 3 Ti (2 at 1.93 and 1 at 1.98 Å). The shortest Ti–Ti distance is 3.04 Å.", "Formation energy: −3.379 eV per atom, from ω-Ti (space group P6/mmm; r²SCAN+D4 puts this form 18 meV per atom lower than hcp Ti) and O₂ molecules.", "Magnetism: no moments survive from a start with parallel spins.", "Band gap (r²SCAN+D4): 2.53 eV, indirect, from a point near k = (0.44, 0.44, 0) to Γ. The least direct gap is 2.88 eV, at a point near k = (0, 0, 0.56). Here k is in the reciprocal axes of the conventional cell."]}, "run_times": {"this_calculation": ["r²SCAN+D4 single point, 2 runs (6 atoms): 4 s (147 k-points, spin-polarised) and 4 s (576 k-points) on 4 vCPUs (AMD EPYC).", "r²SCAN+D4 relaxation (6 atoms, 147 k-points, 6 steps): 5 s on 4 vCPUs (AMD EPYC).", "r²SCAN+D4 single point with band energies, 2 runs (6 atoms, 147 k-points): 3 s (bands at 16 k-points) and 4 s (bands at 100 k-points) on 4 vCPUs (AMD EPYC).", "Together these used 80 vCPU-seconds."]}}